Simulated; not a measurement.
{"formula": "Sc2(SeO3)3·3H2O", "space_group": "R3c", "property": "Bader charges", "method": {"name": "r²SCAN, with Bader's analysis of the density", "program": "our DFT code", "known_error": "In our tests on over 100 crystals, our DFT code's and VASP's mean charges of an element differed by 0.01 e in the median, and by about 0.3 e at most, in perchlorates, where our DFT code's match a calculation with all the electrons."}, "notes": ["Sites are numbered by element in the order of the structure's list, and are given only where an element's atoms differ by 0.05 e or more.", "A Bader charge is not an oxidation state: in a salt it's usually smaller, and in an alloy it also counts how the atoms share the space.", "Our own script averages the atoms' charges, and gives any maximum of the density on a bond between two like atoms of a non-metal or metalloid to those atoms.", "The remaining notes are on the crystal's structure and ground state.", "The gap in r²SCAN is typically 20 to 30% too narrow, by our tests."], "values": {"mean_charges_e": {"Sc": 2.18, "H": 0.64, "Se": 2.11, "O": -1.21}, "charges_of_unlike_sites_e": {"O1": -1.27, "O2": -1.2, "O3": -1.18, "O4": -1.19}, "mean_basin_volumes_Å3": {"Sc": 8.5, "H": 2.0, "Se": 16.6, "O": 16.6}}, "structure": {"cell": {"a": 9.664, "c": 20.813}, "sites": [["Sc", "6a", 0, 0, 0], ["Sc", "6a", 0, 0, 0.2358], ["H", "18b", 0.0307, 0.4457, 0.1075], ["H", "18b", 0.1199, 0.2038, 0.3912], ["Se", "18b", 0.1636, 0.3871, 0.2835], ["O", "18b", 0.0641, 0.1955, 0.4311], ["O", "18b", 0.05, 0.2058, 0.7898], ["O", "18b", 0.1845, 0.4694, 0.7187], ["O", "18b", 0.182, 0.4759, 0.8446]], "relaxed_in": "r²SCAN", "starting_structure": "a measured one from the Crystallography Open Database"}, "ground_state": {"method": "r²SCAN", "program": "our DFT code", "energy_above_hull_meV_per_atom": 0, "magnetic_order": "none"}, "run_times": {"this_property": ["Our DFT code, r²SCAN single point with Bader charges (46 atoms, 80 k-points): 22 s on 16 vCPUs (AMD EPYC)."]}}